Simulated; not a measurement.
{"formula": "PdF2", "space_group": "P3_121", "property": "spin–orbit splittings at the band edges", "method": {"name": "r²SCAN with spin–orbit coupling", "program": "dft", "known_error": "In our tests on 11 semiconductors with no atom heavier than tellurium, r²SCAN's split-off energies were typically 5% under the measured ones (in Carrier and Wei, arXiv:cond-mat/0403409), while its gaps are usually too narrow, and its spin splittings have had only one test against measurement (Sakano et al., arXiv:1205.3005)."}, "notes": ["The bands, and so the gap, were made self-consistent with spin–orbit coupling, with no atom moved.", "Coordinates of k are in the reciprocal axes of the conventional cell."], "caution": "Some of these results are doubtful; see the notes after them.", "structure": {"cell": {"a": 4.474, "c": 7.897}, "sites": [["Pd", "3a", 0.4397, 0, "1/3"], ["F", "6c", 0.2045, 0.5332, 0.4368]], "relaxed_in": "r²SCAN", "starting_structure": "a calculated one from the Open Quantum Materials Database"}, "values": {"r²SCAN_gap_without_the_coupling_eV": 1.06, "r²SCAN_gap_with_the_coupling_eV": 1.03, "valence_top_at": "near k = (0.48, 0, 0.46)", "conduction_bottom_at": "near k = (0.08, 0, 0.5)", "valence_spin_splitting_meV": 6, "valence_spin_splitting_coefficient_α_eV_Å": 0.07, "conduction_spin_splitting_meV": 4}, "ground_state": {"method": "r²SCAN", "program": "dft", "energy_above_hull_meV_per_atom": 83, "magnetic_order": "none"}, "notes_on_the_results": {"notes": ["r²SCAN's gap with the coupling, 1.03 eV, is well under HSE06's with spin–orbit coupling, 2.80, which can make the spin splittings many times too large.", "Without the coupling, neither edge is a threefold level that lies clear of the other bands, so no split-off energy is given.", "Spins at the valence edge: the band's two branches lie 6.2 meV apart. The edge lies 0.047 Å⁻¹ from L, where time reversal makes them meet, and 1.9 meV higher than the band there. Near L they part by 2αk, with a linear coefficient α of 0.07 eV Å along [2 1 2], 0.06 along [0 1 0], and next to nothing at right angles to both. The spins turn the opposite way to k as k goes round the point, in Dresselhaus's pattern. Their component along any one axis makes up at most 60% of their squared length, with each direction of k weighted by its splitting squared. The points that are equivalent to it, or nearly, have other axes, and over them all the share is 39%. Rashba's pattern makes up 6% of the spins' squared length, with the same weights.", "Spins at the conduction edge: the band's two branches lie 3.6 meV apart. The edge lies 0.135 Å⁻¹ from A, where time reversal makes them meet, and 2.1 meV lower than the band there. Near A they part by 2αk, with α of 0.13 eV Å along [0 0 1] and next to nothing across it. But the edge lies in a direction in which they part far less, so it has been moved by something else, and no linear coefficient describes it.", "The remaining notes are on the crystal's structure and ground state.", "The crystal lies 83 meV per atom above another structure of this formula, a measured one (COD 1008246) in space group Pa-3.", "Another structure of this formula, a measured one (COD 2310524) in space group P4_2/mnm, lies 81 meV per atom below the crystal.", "In our tests on compounds of Rh, Ir, Pd, Pt or Au with oxygen or a halogen, so narrow a gap in r²SCAN was typically 45 to 65% narrower than HSE06's, which may itself be too wide."]}, "run_times": {"this_property": ["r²SCAN+SOC single point with band energies (9 atoms, 75 k-points, with a search for the band edges over many further k-points): 10 s on 16 vCPUs (AMD EPYC)."]}}